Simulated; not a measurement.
{"formula": "Zr(NH3)F4", "space_group": "P-1", "property": "orbital make-up of the electronic states", "method": {"name": "r²SCAN+rVV10, with Löwdin's projections of the states", "program": "our DFT code", "known_error": "In our tests on 61 crystals, our DFT code and VASP agreed within 0.05 eV on a centre and 1 point on a share nine times in ten, but another choice of orbitals often changes a share by 10 to 60% of itself, and typically moves a centre by 0.1 eV, or by 0.3 for an early metal's d and 0.7 for a metal's p."}, "notes": ["Our DFT code projects the states on free atoms' orbitals, made orthogonal by Löwdin's method, and our own script averages over energy, so counts and shares are approximate.", "A shell's centre is the mean energy of the middle 80% of its filled states, over all its element's atoms, and its marks are the means around their 10% and 90% points. Its count includes its share of the bonds, so a formally empty shell has one too.", "What a shell has below the lowest energy that is counted, as in the 2s bands of N, O and F, is left out, so its count can be short.", "Energies are from the valence-band top, and states are counted down to −12 eV. A shell may have gaps between its marks, so its centre is a mean and needn't be a level. Weight in a distant band can pull a mark far out, and the centre too.", "The shares of the highest filled and the lowest empty state are means over any states that are degenerate with them. Those within 0.3 eV can differ, since a flatter band nearby can outweigh that state.", "The rest of the states lies in shells that aren't named, such as most elements' outer s, or in no orbital, as between the atoms. Most metals' empty p shells aren't projected on, so their neighbours' counts and shares take in part of that weight.", "The remaining notes are on the crystal's structure and ground state.", "The gap in r²SCAN+rVV10 is typically 20 to 30% too narrow, by our tests."], "structure": {"cell": {"a": 5.957, "b": 7.935, "c": 8.532, "alpha": 106.66, "beta": 104.86, "gamma": 106.31}, "sites": [["Zr", "2i", 0.2171, 0.2888, 0.3714], ["Zr", "2i", 0.2412, 0.7856, 0.3365], ["N", "2i", 0.17, 0.3559, 0.8722], ["N", "2i", 0.2009, 0.8551, 0.821], ["H", "2i", 0.1917, 0.29, 0.9585], ["H", "2i", 0.2142, 0.8865, 0.948], ["H", "2i", 0.2169, 0.4961, 0.9448], ["H", "2i", 0.3008, 0.7722, 0.796], ["H", "2i", 0.2944, 0.3458, 0.8109], ["H", "2i", 0.2919, 0.9774, 0.8097], ["F", "2i", 0.01, 0.7053, 0.4751], ["F", "2i", 0.0912, 0.9949, 0.342], ["F", "2i", 0.1418, 0.4835, 0.2624], ["F", "2i", 0.2485, 0.1699, 0.1448], ["F", "2i", 0.2889, 0.7434, 0.1099], ["F", "2i", 0.3936, 0.5733, 0.5839], ["F", "2i", 0.4239, 0.2676, 0.6053], ["F", "2i", 0.453, 0.951, 0.6108]], "relaxed_in": "r²SCAN+rVV10", "starting_structure": "a calculated one from the Materials Project"}, "values": {"filled_shells": {"Zr 4d": {"electrons_per_atom": 1.5, "centre_eV": -3.68, "lower_mark_eV": -5.1, "upper_mark_eV": -1.5}, "N 2p": {"electrons_per_atom": 4.3, "centre_eV": -3.28, "lower_mark_eV": -5.3, "upper_mark_eV": -0.3}, "H 1s": {"electrons_per_atom": 0.4, "centre_eV": -4.74, "lower_mark_eV": -5.3, "upper_mark_eV": -2.8}, "F 2p": {"electrons_per_atom": 5.6, "centre_eV": -2.63, "lower_mark_eV": -4.5, "upper_mark_eV": -1.3}}, "shares_within_0.3_eV_of_the_valence_band_top_percent": {"N 2p": 59, "F 2p": 29, "Zr 4d": 4, "H 1s": 2, "the rest": 6}, "shares_within_0.3_eV_of_the_conduction_band_bottom_percent": {"Zr 4d": 88, "F 2p": 9, "H 1s": 1, "the rest": 2}, "shares_of_the_highest_filled_state_percent": {"N 2p": 57, "F 2p": 33, "Zr 4d": 3, "H 1s": 1, "the rest": 6}, "shares_of_the_lowest_empty_state_percent": {"Zr 4d": 89, "F 2p": 8, "H 1s": 1, "the rest": 2}}, "ground_state": {"method": "r²SCAN+rVV10", "program": "our DFT code", "energy_above_hull_meV_per_atom": 0, "magnetic_order": "none"}, "run_times": {"this_property": ["Our DFT code, r²SCAN+rVV10 single point with density of states (36 atoms, 80 k-points, 704-point k-mesh for the density of states): 1.8 min on 16 vCPUs (AMD EPYC)."]}}